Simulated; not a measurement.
{"formula": "GaSiPS", "space_group": "P3m1", "property": "Bader charges", "method": {"name": "r²SCAN+rVV10, with Bader's analysis of the density", "program": "our DFT code", "known_error": "In our tests on over 100 crystals, our DFT code's and VASP's mean charges of an element differed by 0.01 e in the median, and by about 0.3 e at most, in perchlorates, where our DFT code's match a calculation with all the electrons."}, "notes": ["A Bader charge is not an oxidation state: in a salt it's usually smaller, and in an alloy it also counts how the atoms share the space.", "Our own script averages the atoms' charges, and gives any maximum of the density on a bond between two like atoms of a non-metal or metalloid to those atoms.", "The remaining notes are on the crystal's structure and ground state.", "The gap in r²SCAN+rVV10 is typically 20 to 30% too narrow, by our tests."], "values": {"mean_charges_e": {"Ga": 0.93, "Si": 1.43, "P": -1.48, "S": -0.88}, "mean_basin_volumes_Å3": {"Ga": 14.6, "Si": 12.8, "P": 30.2, "S": 27.4}}, "structure": {"cell": {"a": 3.557, "c": 7.755}, "sites": [["Ga", "1a", 0, 0, 0], ["Si", "1a", 0, 0, 0.3084], ["P", "1b", "1/3", "2/3", 0.4357], ["S", "1c", "2/3", "1/3", 0.8618]], "relaxed_in": "r²SCAN+rVV10", "starting_structure": "a calculated one from the Alexandria database"}, "ground_state": {"method": "r²SCAN+rVV10", "program": "our DFT code", "energy_above_hull_meV_per_atom": 86, "magnetic_order": "none"}, "run_times": {"this_property": ["Our DFT code, r²SCAN+rVV10 single point with Bader charges (4 atoms, 540 k-points): 12 s on 4 vCPUs (AMD EPYC)."]}}